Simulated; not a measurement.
{"series": "The ions of ScCp₃₋ₙ(SiH3)ₙ, in the gas", "what_changes": "the number of Cp ligands that SiH3 replaces, n", "about": "These values are gathered from the members' own records, and the series may have further members that aren't given here. A pair of members is compared in the methods that have both. The methods disagree on it if two put it in opposite orders, each by more than any stated margin, and it's otherwise too close to tell if one is within that margin. Signs are counted likewise. A percentage is null where the mean size is within the margin. Agreement between methods doesn't show that they're right.", "quantities": [{"quantity": "the vertical ionisation energy, in eV", "methods_and_checks": ["Single points in PySCF, in a triple-zeta basis with diffuse functions (quadruple zeta for CCSD(T)), on ωB97X-D3(BJ) structures, with a shared spin–orbit shift and, unless the value is vertical, zero-point energy. A member may never have been made. The check that follows covers only the members that are marked as within it. On 24 measured vertical ionisation energies of transition metals' compounds (d⁰ and d¹⁰ halides and oxides, metallocenes and two carbonyls), ωB97M-V is off by a mean of 0.22 eV (2.3%), which passes the limit of 5% that was set beforehand, as do its trends."], "members": [{"member": "ScCp3", "ωB97M-V": 6.96, "PBE0-D3(BJ)": 6.64, "r²SCAN-D4": 6.52, "B2GP-PLYP-D3(BJ)": 6.73}, {"member": "ScCp2(SiH3)", "ωB97M-V": 7.7, "PBE0-D3(BJ)": 7.48, "r²SCAN-D4": 7.43, "B2GP-PLYP-D3(BJ)": 7.55}, {"member": "Sc(SiH3)3", "ωB97M-V": 8.66, "PBE0-D3(BJ)": 8.36, "r²SCAN-D4": 8.2, "B2GP-PLYP-D3(BJ)": 8.56, "CCSD(T)": 8.76}], "agreement": {"margin": 0.05, "all methods": {"on_each_member's_sign": {"agree": 3, "disagree": 0}, "on_each_pair's_order": {"agree": 3, "disagree": 0}}, "PBE0-D3(BJ) against ωB97M-V": {"on_each_member's_sign": {"agree": 3, "disagree": 0}, "on_each_pair's_order": {"agree": 3, "disagree": 0}, "mean_difference": -0.28, "mean_absolute_difference_as_percent_of_the_mean_size": 3.6, "mean_absolute_difference_in_changes_between_members_as_percent_of_their_mean_size": 5.9}, "r²SCAN-D4 against ωB97M-V": {"on_each_member's_sign": {"agree": 3, "disagree": 0}, "on_each_pair's_order": {"agree": 3, "disagree": 0}, "mean_difference": -0.39, "mean_absolute_difference_as_percent_of_the_mean_size": 5.0, "mean_absolute_difference_in_changes_between_members_as_percent_of_their_mean_size": 11.2}, "B2GP-PLYP-D3(BJ) against ωB97M-V": {"on_each_member's_sign": {"agree": 3, "disagree": 0}, "on_each_pair's_order": {"agree": 3, "disagree": 0}, "mean_difference": -0.16, "mean_absolute_difference_as_percent_of_the_mean_size": 2.1, "mean_absolute_difference_in_changes_between_members_as_percent_of_their_mean_size": 7.6}}}, {"quantity": "the adiabatic ionisation energy, in eV", "methods_and_checks": ["Single points in PySCF, in a triple-zeta basis with diffuse functions (quadruple zeta for CCSD(T)), on ωB97X-D3(BJ) structures, with a shared spin–orbit shift and, unless the value is vertical, zero-point energy. A member may never have been made. Each ion has the lowest form that any start reached. Other isomers weren't searched for, and may lie lower. The check that follows covers only the members that are marked as within it. On 23 measured adiabatic ionisation energies of transition metals' compounds (small oxides, carbonyls, Cp compounds and three monofluorides), ωB97M-V is off by a mean of 0.22 eV (2.9%), which passes the limit of 5% that was set beforehand, as do its trends."], "members": [{"member": "ScCp3", "ωB97M-V": 6.81, "PBE0-D3(BJ)": 6.52, "r²SCAN-D4": 6.43, "B2GP-PLYP-D3(BJ)": 6.6}, {"member": "ScCp2(SiH3)", "note": "ScCp2(SiH3)⁺ has 1 new Sc–H contact at a bonding distance (2.28 Å). So this value isn't comparable with an intact ion's.", "ωB97M-V": 7.05, "PBE0-D3(BJ)": 6.89, "r²SCAN-D4": 6.84, "B2GP-PLYP-D3(BJ)": 6.92}, {"member": "Sc(SiH3)3", "note": "Sc(SiH3)3⁺ has 2 new Sc–H contacts at a bonding distance (2.05, 2.06 Å) and 1 new Si–Si contact at a bonding distance (2.33 Å). So this value isn't comparable with an intact ion's.", "ωB97M-V": 6.14, "PBE0-D3(BJ)": 6.13, "r²SCAN-D4": 6.16, "B2GP-PLYP-D3(BJ)": 6.27, "CCSD(T)": 6.48}], "agreement": {"margin": 0.05, "all methods": {"on_each_member's_sign": {"agree": 3, "disagree": 0}, "on_each_pair's_order": {"agree": 3, "disagree": 0}}, "PBE0-D3(BJ) against ωB97M-V": {"on_each_member's_sign": {"agree": 3, "disagree": 0}, "on_each_pair's_order": {"agree": 3, "disagree": 0}, "mean_difference": -0.153, "mean_absolute_difference_as_percent_of_the_mean_size": 2.3, "mean_absolute_difference_in_changes_between_members_as_percent_of_their_mean_size": 30.8}, "r²SCAN-D4 against ωB97M-V": {"on_each_member's_sign": {"agree": 3, "disagree": 0}, "on_each_pair's_order": {"agree": 3, "disagree": 0}, "mean_difference": -0.19, "mean_absolute_difference_as_percent_of_the_mean_size": 3.1, "mean_absolute_difference_in_changes_between_members_as_percent_of_their_mean_size": 44.0}, "B2GP-PLYP-D3(BJ) against ωB97M-V": {"on_each_member's_sign": {"agree": 3, "disagree": 0}, "on_each_pair's_order": {"agree": 3, "disagree": 0}, "mean_difference": -0.07, "mean_absolute_difference_as_percent_of_the_mean_size": 2.3, "mean_absolute_difference_in_changes_between_members_as_percent_of_their_mean_size": 37.4}}}, {"quantity": "the adiabatic electron affinity, in eV", "methods_and_checks": ["Single points in PySCF, in a triple-zeta basis with diffuse functions (quadruple zeta for CCSD(T)), on ωB97X-D3(BJ) structures, with a shared spin–orbit shift and, unless the value is vertical, zero-point energy. A member may never have been made. Each ion has the lowest form that any start reached. Other isomers weren't searched for, and may lie lower. The check that follows covers only the members that are marked as within it. On 36 measured adiabatic electron affinities of transition metals' compounds (mostly oxides and carbonyls, with only two halides), ωB97M-V is off by a mean of 0.20 eV (9.8%), which passes the limit of 12% that was set beforehand, as do its trends."], "members": [{"member": "ScCp3", "ωB97M-V": 0.66, "PBE0-D3(BJ)": 0.6, "r²SCAN-D4": 0.67, "B2GP-PLYP-D3(BJ)": 0.44}, {"member": "ScCp2(SiH3)", "ωB97M-V": 0.77, "PBE0-D3(BJ)": 0.76, "r²SCAN-D4": 0.85, "B2GP-PLYP-D3(BJ)": 0.61}, {"member": "Sc(SiH3)3", "ωB97M-V": 2.26, "PBE0-D3(BJ)": 2.16, "r²SCAN-D4": 2.15, "B2GP-PLYP-D3(BJ)": 2.08, "CCSD(T)": 2.12}], "agreement": {"margin": 0.05, "all methods": {"on_each_member's_sign": {"agree": 3, "disagree": 0}, "on_each_pair's_order": {"agree": 3, "disagree": 0}}, "PBE0-D3(BJ) against ωB97M-V": {"on_each_member's_sign": {"agree": 3, "disagree": 0}, "on_each_pair's_order": {"agree": 3, "disagree": 0}, "mean_difference": -0.0567, "mean_absolute_difference_as_percent_of_the_mean_size": 4.6, "mean_absolute_difference_in_changes_between_members_as_percent_of_their_mean_size": 5.6}, "r²SCAN-D4 against ωB97M-V": {"on_each_member's_sign": {"agree": 3, "disagree": 0}, "on_each_pair's_order": {"agree": 3, "disagree": 0}, "mean_difference": -0.00667, "mean_absolute_difference_as_percent_of_the_mean_size": 5.4, "mean_absolute_difference_in_changes_between_members_as_percent_of_their_mean_size": 11.9}, "B2GP-PLYP-D3(BJ) against ωB97M-V": {"on_each_member's_sign": {"agree": 3, "disagree": 0}, "on_each_pair's_order": {"agree": 3, "disagree": 0}, "mean_difference": -0.187, "mean_absolute_difference_as_percent_of_the_mean_size": 15.2, "mean_absolute_difference_in_changes_between_members_as_percent_of_their_mean_size": 3.8}}}, {"quantity": "the peak of the total cross section for ionisation by electrons, in Å²", "methods_and_checks": ["The binary-encounter-Bethe (BEB) model, on PySCF's Hartree–Fock orbitals with its threshold moved to DFT's ionisation energy, or on G₀W₀'s levels from ωB97X-D3(BJ). Both have core potentials beyond Ne. On 1 measured peak cross section of a transition metal's compound, BEB on Hartree–Fock's levels is off by 0.30 Å² (2.0%), but that is too few to judge."], "members": [{"member": "ScCp3", "BEB on Hartree–Fock's levels": 36.1, "BEB on G₀W₀'s levels": 41.4}, {"member": "ScCp2(SiH3)", "BEB on Hartree–Fock's levels": 29.3, "BEB on G₀W₀'s levels": 33.0}, {"member": "Sc(SiH3)3", "BEB on Hartree–Fock's levels": 18.4, "BEB on G₀W₀'s levels": 19.5}], "agreement": {"BEB on G₀W₀'s levels against BEB on Hartree–Fock's levels": {"on_each_member's_sign": {"agree": 3, "disagree": 0}, "on_each_pair's_order": {"agree": 3, "disagree": 0}, "mean_difference": 3.37, "mean_absolute_difference_as_percent_of_the_mean_size": 12.1, "mean_absolute_difference_in_changes_between_members_as_percent_of_their_mean_size": 23.7}}}, {"quantity": "the mean static electronic polarisability, in Å³", "methods_and_checks": ["ωB97M-V without its VV10 term, in PySCF, with all electrons in x2c-TZVPPall and diffuse functions. The polarisability is the electronic part alone, from the dipole in small static fields. The check that follows covers only the members that are marked as within it. On 16 measured polarisabilities (of hydrides, halides, three metallocenes and OsO4), ωB97M-V is off by a mean of 0.31 Å³ (3.6%), which passes the limit of 6% that was set beforehand, as do its trends."], "members": [{"member": "ScCp3", "ωB97M-V": 27.8}, {"member": "ScCp2(SiH3)", "ωB97M-V": 25.1}, {"member": "Sc(SiH3)3", "ωB97M-V": 22.4}]}]}